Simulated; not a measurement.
{"formula": "ZrPtAl", "space_group": "P-62m", "property": "electron–phonon coupling and superconductivity", "method": {"name": "Harmonic phonons and their coupling to the electrons by linear response in PBEsol, with spin–orbit coupling, and then the isotropic Eliashberg equations, with an assumed μ* of 0.13, the conventional value (arXiv:cond-mat/9604124), which we take at the phonons' root mean square energy", "program": "dft", "known_error": "In our tests on 11 heavy superconductors it gave 0.4 to 3.4 times the measured transition temperatures, and typically 0.8 times."}, "notes": ["The mesh of phonons stands for a supercell 12 Å wide. The electrons' smearing of 0.4 eV, with which the phonons were calculated, can hide a weak charge-density wave. For the sums over the Fermi surface, the phonons and their coupling were interpolated onto a much denser mesh.", "Our own script gets the gap at 0 K, which is Δ and not 2Δ, from the isotropic transition by Mitrović's fit, the coherence length from that gap, and the penetration depth from λ and the plasma energy, as means over directions for a crystal without defects.", "It's in PBEsol since we don't run r²SCAN's linear response with spin–orbit coupling."], "caution": "Some of these results are doubtful; see the notes after them.", "structure": {"cell": {"a": 6.801, "c": 3.984}, "sites": [["Zr", "3f", 0.4145, 0, 0], ["Pt", "1a", 0, 0, 0], ["Pt", "2d", "1/3", "2/3", 0.5], ["Al", "3g", 0.7524, 0, 0.5]], "relaxed_in": "r²SCAN", "starting_structure": "a calculated one from the Materials Project"}, "values": {"electron_phonon_coupling_lambda": 0.62, "lambda_by_the_element_that_moves": {"Zr": 0.22, "Pt": 0.35, "Al": 0.05}, "three_lowest_branches_share_of_lambda_percent": 48, "most_strongly_coupled_share_of_the_zone_that_gives_half_of_lambda_percent": 41, "superconducting_temperature_K": 2.1, "superconducting_temperature_at_other_mu_star_K": {"0.10": 3.1, "0.16": 1.4}, "superconducting_temperature_anisotropic_K": 2.5, "superconducting_temperature_by_mcmillans_formula_K": 2.4, "superconducting_temperature_by_allen_and_dynes_formula_K": 2.5, "superconducting_gap_meV": 0.33, "gap_spread_percent": 66, "london_penetration_depth_nm": 89, "coherence_length_nm": 110, "sommerfeld_coefficient_with_phonon_enhancement_mJ_per_K2_per_mol_of_formula_units": 7.3, "states_of_both_spins_at_fermi_level_per_eV_per_atom": 0.64, "plasma_energy_eV": 2.8, "root_mean_square_fermi_speed_1e6_m_per_s": 0.29, "coupling_weighted_logarithmic_mean_phonon_energy_meV": 11, "coupling_weighted_root_mean_square_phonon_energy_meV": 15, "lambda_times_mean_square_phonon_energy_meV2": 140, "phonon_energy_below_which_half_of_lambda_lies_meV": 11, "highest_phonon_energy_meV": 42}, "ground_state": {"method": "r²SCAN", "program": "dft", "energy_above_hull_meV_per_atom": 0, "magnetic_order": "none"}, "notes_on_the_results": {"notes": ["The values aren't for the structure given, but for the one to which it relaxes again in PBEsol without spin–orbit coupling, where its volume is 1.6% smaller and its cell's proportions change by 3%.", "The anisotropic transition temperature is from equations that let the gap vary over the Fermi surface, and follow the density of states away from the Fermi level. At a quarter of that temperature, the middle 90% of the states at the Fermi level have gaps of 0.20 to 0.44 meV, a spread of 66% of their mean.", "With an eighth of the points on the mesh for the Fermi surface, λ comes out 2% higher, and the transition 0.1 K higher. The full mesh's density of states is within 3% of the converged one. The phonons' own mesh wasn't refined. At q = (0, 0, 0.5) and q = (0.5, 0, 0.5) in the reciprocal axes of the cell that is given, where a distortion would double the primitive cell, the phonons are merely interpolated, so an instability there could be missed."]}, "run_times": {"this_property": ["PBEsol single point, 2 runs (9 atoms): 7 s (96 k-points) and 13 s (832 k-points) on 4 vCPUs (AMD EPYC).", "PBEsol relaxation (9 atoms, 360 k-points, 6 steps): 23 s on 4 vCPUs (AMD EPYC).", "PBEsol+SOC DFPT electron–phonon coupling with its ground state, Boltzmann resistivity and Eliashberg equations (9 atoms, 324 k-points, 12-point q-mesh, 6,144-point fine k- and q-mesh): 28 min on 60 vCPUs (Intel Xeon).", "Together these used 28 vCPU-hours."]}}